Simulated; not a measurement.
{"formula": "CsFeCl3·2H2O", "space_group": "Pcca", "property": "a calculation that gave no result", "of": {"calculation": "Bader's analysis"}, "method": {"name": "Bader's analysis, for the crystal as relaxed in r²SCAN+U (U = 2.5 eV on Fe)", "program": "dft"}, "notes": ["The remaining notes are on the crystal's structure and ground state.", "In our tests on five chlorides and bromides, the gap in r²SCAN with a U was up to 1.5 eV too narrow.", "r²SCAN+U can choose the wrong magnetic order, or give one to a crystal that really has none."], "structure": {"cell": {"a": 8.953, "b": 7.286, "c": 11.382}, "sites": [["Cs", "4d", 0.25, 0, 0.1465], ["Fe", "4c", 0, 0.4727, 0.25], ["O", "8f", 0.0688, 0.3141, 0.867], ["H", "8f", 0.0214, 0.3132, 0.9443], ["H", "8f", 0.1764, 0.3063, 0.881], ["Cl", "4e", 0.25, 0.5, 0.1512], ["Cl", "8f", 0.088, 0.2322, 0.3896]], "relaxed_in": "r²SCAN+U (U = 2.5 eV on Fe)", "starting_structure": "a measured one, of the deuterated compound, from the Crystallography Open Database"}, "ground_state": {"method": "r²SCAN+U", "program": "dft", "energy_above_hull_meV_per_atom": 0, "magnetic_order": "antiferromagnetic"}, "notes_on_the_results": {"notes": ["The DFT code has no result, since this run didn't finish."]}, "run_times": {"this_calculation": ["r²SCAN+U single point with Bader charges, stopped by an error, 3 runs (44 atoms, 72 k-points, spin-polarised): 9.7 to 12 min each on 16 vCPUs (AMD EPYC), summing to 33 min."]}}